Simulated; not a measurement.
{"formula": "Hg(OH)F", "space_group": "P2_12_12_1", "property": "Seebeck coefficient against doping and temperature", "of": {"carriers": "holes"}, "method": {"name": "Boltzmann equation at a constant relaxation time, on r²SCAN's bands with spin–orbit coupling", "program": "The DFT code and BoltzTraP2 26.3.1", "known_error": "In our only tests with gaps over 1 eV in r²SCAN, on three oxides and TiCoSb, whose gaps reach 2.2 eV, it fell short of all 14 measured coefficients, typically by a third."}, "notes": ["BoltzTraP2 interpolated the bands from 176 k-points that symmetry leaves distinct, and misses further points near the edges by about 1 meV.", "Each mass is that of one parabolic band with as many holes and the same conductivity or Seebeck coefficient.", "The values without an axis are for grains of all orientations side by side.", "While one sign of carrier conducts, the coefficient depends on how the relaxation time changes with energy, and not on its length. The second set of values has scattering in proportion to the density of states, which in doped crystals missed measurements by more, nearly always falling short, and sometimes had the wrong sign.", "Doping only moves the Fermi level in the static crystal's bands, which is crude at 10²¹ per cm³. Phonon drag and polarons are left out, and whether the crystal can be so doped or so heated isn't calculated.", "The remaining notes are on the crystal's structure and ground state.", "The gap in r²SCAN is typically 20 to 30% too narrow, by our tests."], "caution": "Some of these results are doubtful; see the notes after them.", "structure": {"cell": {"a": 4.945, "b": 5.969, "c": 6.921}, "sites": [["Hg", "4a", 0.2463, 0.0039, 0.1386], ["O", "4a", 0.0361, 0.9023, 0.3891], ["H", "4a", 0.1397, 0.4893, 0.1081], ["F", "4a", 0.0957, 0.392, 0.6109]], "relaxed_in": "r²SCAN", "starting_structure": "a measured one from the Crystallography Open Database"}, "values": {"net_doping_per_cm3": [1e+18, 1e+19, 1e+20, 1e+21], "seebeck_coefficient_microvolt_per_K": {"300 K": [640, 444, 259, 112], "600 K": [753, 555, 358, 174], "900 K": [797, 599, 401, 207]}, "seebeck_coefficient_with_scattering_by_density_of_states_microvolt_per_K": {"300 K": [534, 337, 157, 61], "600 K": [664, 466, 274, 116], "900 K": [723, 533, 337, 156]}, "seebeck_coefficient_by_axis_microvolt_per_K": {"a": {"300 K": [633, 436, 252, 103], "600 K": [744, 546, 350, 167], "900 K": [792, 594, 397, 204]}, "b": {"300 K": [629, 433, 248, 104], "600 K": [741, 543, 347, 164], "900 K": [789, 591, 393, 200]}, "c": {"300 K": [653, 456, 271, 121], "600 K": [765, 566, 370, 183], "900 K": [803, 605, 407, 211]}}, "conductivity_over_relaxation_time_1e18_per_ohm_m_s": {"300 K": [0.012, 0.12, 1.2, 11], "600 K": [0.01, 0.1, 1.0, 9.5], "900 K": [0.0088, 0.088, 0.88, 8.2]}, "conductivity_over_relaxation_time_by_axis_1e18_per_ohm_m_s": {"a": {"300 K": [0.0094, 0.093, 0.9, 7.5], "600 K": [0.0073, 0.073, 0.72, 6.4], "900 K": [0.006, 0.06, 0.6, 5.5]}, "b": {"300 K": [0.012, 0.12, 1.1, 9.3], "600 K": [0.0091, 0.091, 0.9, 8.0], "900 K": [0.0074, 0.074, 0.73, 6.7]}, "c": {"300 K": [0.016, 0.16, 1.6, 15], "600 K": [0.015, 0.15, 1.5, 14], "900 K": [0.013, 0.13, 1.3, 12]}}, "undoped_seebeck_coefficient_microvolt_per_K": {"900 K": -644}, "undoped_seebeck_coefficient_with_scattering_by_density_of_states_microvolt_per_K": {"900 K": -929}, "undoped_seebeck_coefficient_by_axis_microvolt_per_K": {"a": {"900 K": -722}, "b": {"900 K": -616}, "c": {"900 K": -609}}, "undoped_conductivity_over_relaxation_time_1e18_per_ohm_m_s": {"900 K": 0.00039}, "undoped_conductivity_over_relaxation_time_by_axis_1e18_per_ohm_m_s": {"a": {"900 K": 0.00034}, "b": {"900 K": 0.0003}, "c": {"900 K": 0.00053}}, "undoped_carriers_of_each_sign_per_cm3": {"900 K": 7000000000000000.0}, "fermi_level_below_the_valence_band_top_eV": {"300 K": [-0.12, -0.06, 0.01, 0.1], "600 K": [-0.31, -0.19, -0.07, 0.07], "900 K": [-0.53, -0.35, -0.17, 0.03]}, "conductivity_mass_in_electron_masses": {"300 K": [2.3, 2.3, 2.3, 2.7], "600 K": [2.7, 2.7, 2.7, 3.0], "900 K": [3.2, 3.2, 3.2, 3.4]}, "seebeck_mass_in_electron_masses": {"300 K": [3.1, 3.1, 3.4, 4.1], "600 K": [3.7, 3.7, 3.8, 3.8], "900 K": [3.5, 3.5, 3.5, 3.4]}, "highest_power_factor_over_relaxation_time_1e10_W_per_m_K2_s": {"300 K": 13, "600 K": 29, "900 K": 35}, "doping_at_that_power_factor_per_cm3": {"300 K": 8e+20, "600 K": 1e+21, "900 K": 1e+21}, "seebeck_coefficient_at_that_power_factor_microvolt_per_K": {"300 K": 127, "600 K": 174, "900 K": 207}, "gap_of_these_bands_eV": 1.62}, "ground_state": {"method": "r²SCAN", "program": "dft", "energy_above_hull_meV_per_atom": 0, "magnetic_order": "none"}, "notes_on_the_results": {"notes": ["The bands have a gap of 1.62 eV, against a gap of 1.72 eV without spin–orbit coupling.", "Within 0.3 eV of their top, the valence bands have maxima at the zone-boundary point k = (0, 0.5, 0) (one valley), at the zone-boundary point k = (0.5, 0, 0) (one valley, 0.05 eV lower), at the zone-boundary point k = (0, 0.5, 0) (one valley, 0.12 eV lower) and at the zone-boundary point k = (0.5, 0, 0) (one valley, 0.25 eV lower). Here k is in the reciprocal axes of the conventional cell. Valleys with a barrier of under 15 meV between them count as one.", "The undoped values hang on the gap, and the coefficient above all on the assumption that electrons and holes have the same relaxation time. At 900 K they hold only for a perfect crystal, since a real one's defects can outnumber so few carriers. At 900 K the coefficient can be tens of μV/K off, since the sums count no state over 18 kT from the Fermi level. At 300 and 600 K the gap is too wide for the sums to give them.", "The highest power factor is sought among the dopings of 10¹⁷ to 10²¹ per cm³ that give the coefficient the carriers' own sign, and leave the Fermi level within 0.5 eV of the gap. At 600 and 900 K it is still rising at one of those limits."]}, "run_times": {"this_property": ["r²SCAN+SOC single point with band energies, 3 runs (16 atoms, 48 k-points): from 14 s (bands at 33 k-points) to 50 s (bands at 141 k-points) on 16 vCPUs, summing to 82 s.", "BoltzTraP2, band interpolation and Boltzmann transport (16 atoms, 10 bands, 176 irreducible k-points): 8 s on 4 vCPUs (AMD EPYC).", "BoltzTraP2, band interpolation and search for valleys (16 atoms, 10 bands, 176 irreducible k-points): 4 s on 4 vCPUs (AMD EPYC).", "Together these used 23 vCPU-minutes."]}}